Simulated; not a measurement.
{"formula": "Cu14ZnAs", "space_group": "Amm2", "property": "relaxed structure and formation energy", "method": {"name": "r²SCAN", "program": "dft", "known_error": "On alloys and other crystals with few anions or none in our tests, it missed measured formation enthalpies by 0.05 eV per atom and volumes by 1.5% on average. Its competing phases and elements may have used any of our builds. Put on one zero, their energies agreed within 0.13 meV per atom in nine of ten, but about one magnetic run in fifty ended in another state."}, "notes": ["A learned potential took the relaxation's first steps, and DFT finished it. No distortion of lower symmetry was looked for, except any that an order of spins or orbitals brings, so the crystal may be unstable against one.", "The hull is built from a list of measured and predicted phases of these elements, in the same method. Most of those were relaxed by a learned potential and then loosely by DFT, which in a few left the potential's cell as it was.", "In our tests the cohesive energies of 22 transition metals missed by 0.4 eV per atom on average, and a compound carries its elements' errors in proportion.", "The states at the Fermi level are averaged over about 0.1 eV.", "A label such as Cu1 counts that element's sites, in the structure's order.", "The formation energy is relative to fcc Cu, hcp Zn and black As (not its usual form).", "Our list of phases has no other structure of this formula, so none was compared."], "structure": {"cell": {"a": 8.339, "b": 5.183, "c": 8.816}, "sites": [["Cu", "2a", 0, 0, 0], ["Cu", "2a", 0, 0, 0.4993], ["Cu", "4c", 0.245, 0, 0.6688], ["Cu", "4c", 0.2456, 0, 0.1677], ["Cu", "4d", 0, 0.2499, 0.2495], ["Cu", "4e", 0.5, 0.2494, 0.588], ["Cu", "8f", 0.2443, 0.2474, 0.9204], ["Zn", "2b", 0.5, 0, 0.8371], ["As", "2b", 0.5, 0, 0.339]], "relaxed_in": "r²SCAN", "before_relaxation": {"source": "a calculated one from the Alexandria database", "space_group": "Amm2", "cell": {"a": 8.383, "b": 5.263, "c": 9.015}, "sites": [["Cu", "2a", 0, 0, 0], ["Cu", "2a", 0, 0, 0.4991], ["Cu", "4c", 0.2454, 0, 0.6668], ["Cu", "4c", 0.2459, 0, 0.1655], ["Cu", "4d", 0, 0.2496, 0.2495], ["Cu", "4e", 0.5, 0.2493, 0.5839], ["Cu", "8f", 0.2444, 0.247, 0.9189], ["Zn", "2b", 0.5, 0, 0.8335], ["As", "2b", 0.5, 0, 0.3344]]}}, "values": {"formation_energy_eV_per_atom": 0.019, "energy_above_hull_meV_per_atom": 50, "cohesive_energy_eV_per_atom": 3.66, "band_gap_eV": 0.0, "states_at_fermi_level_per_eV_per_atom": 0.28, "unenhanced_sommerfeld_coefficient_mJ_per_K2_per_mol_of_atoms": 0.66, "density_g_per_cm3": 8.98, "volume_Å3_per_atom": 11.91, "magnetic_order": "none", "dimensions_of_bonding": 3, "is_polar": true, "nearest_neighbours_Å": {"Cu–Cu": 2.51, "Cu–As": 2.55, "Cu–Zn": 2.55}, "neighbours": {"Cu1, Cu2 and Cu5": "12 Cu at 2.51 to 2.59 Å [anticuboctahedron]", "Cu3": "11 Cu at 2.52 to 2.59 Å and 1 Zn at 2.59 Å [cuboctahedron]", "Cu4": "11 Cu (5 at 2.53, 4 at 2.58 and 2 at 2.59 Å) and 1 As at 2.60 Å", "Cu6": "2 As at 2.55 and 2.57 Å, 2 Zn at 2.55 and 2.56 Å and 8 Cu (2 at 2.58, 5 at 2.59 and 1 at 2.60 Å)", "Cu7": "10 Cu at 2.51 to 2.62 Å, 1 Zn at 2.59 Å and 1 As at 2.60 Å", "Zn": "10 Cu (2 at 2.55, 2 at 2.56 and 6 at 2.59 Å) and 2 As at 2.59 Å", "As": "10 Cu (2 at 2.55, 2 at 2.57 and 6 at 2.60 Å) and 2 Zn at 2.59 Å [AsCu₁₀Zn₂ anticuboctahedron]"}, "lowest_mixture_of_other_formulas": [{"formula": "Cu", "share_of_atoms": 0.781}, {"formula": "Cu3Zn", "space_group": "Pm-3m", "share_of_atoms": 0.125, "formation_energy_eV_per_atom": -0.076, "structure_is_by_analogy": true}, {"formula": "ZnAs2", "space_group": "P2_1/c", "share_of_atoms": 0.094, "formation_energy_eV_per_atom": -0.223, "structure_is_from": "the Materials Project"}], "energy_above_that_mixture_meV_per_atom": 50}, "notes_on_the_results": {"notes": ["No lower state came from starting with parallel spins."]}, "run_times": {"relaxation_and_ground_state": ["The learned potential PET-MAD, first guess at the structure, which DFT may not use (16 atoms): 20 s on 4 vCPUs (Intel Xeon).", "r²SCAN single point, 2 runs (16 atoms): 51 s (180 k-points, light settings) and 58 s (48 k-points, spin-polarised) on 4 vCPUs (Intel Xeon).", "r²SCAN single point, 3 runs (16 atoms): from 16 s (180 k-points, spin-polarised, light settings) to 81 s (1,152 k-points) on 16 vCPUs (Intel Xeon), summing to 2.0 min.", "r²SCAN relaxation, 2 runs (16 atoms, 4 steps): 34 s (180 k-points) and 2.0 min (1,152 k-points) on 16 vCPUs (Intel Xeon).", "r²SCAN single point with band energies (16 atoms, 256 k-points, bands at 222 k-points): 72 s on 16 vCPUs (Intel Xeon).", "Together these used 1.7 vCPU-hours."]}}